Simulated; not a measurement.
{"subject": "Diffusion of Ni along the Σ7 (321)[-111] symmetric tilt boundary of Al (fcc)", "series": ["Solutes and the host's own atoms diffusing along the Σ7 (321)[-111] symmetric tilt boundary of Al (fcc), in which the moving element changes", "Diffusion of Ni along grain boundaries of Al (fcc), in which the boundary changes", "Diffusion of Ni along the Σ7 (321)[-111] symmetric tilt boundary of metals, in which the host changes"], "method": "Plane-wave PAW r²SCAN in our DFT code, at a cutoff of 480 eV, with no spin–orbit coupling, zero-point energy, tunnelling or entropy. The periodic cell has 208 sites and one defect, 10.2 Å from its images. Its size is fixed, as are the atoms at its second boundary, 14.3 Å away. The perfect crystal's cell has 108 sites, and meshes that are about as dense. A learned potential proposed the defect's forms and the hops between them, some of several atoms at once, within about 4.5 Å of the boundary. An optimiser of ours then relaxed on r²SCAN's forces the forms that might be lowest, and the forms and saddles of the lowest routes, aiming at 0.03 eV/Å, on 4 k-points and with a Gaussian smearing of 0.25 eV. It passed by those of the host's hops that the potential, corrected by the case's DFT results, put about 0.3 eV or more under their route's top. Hops in which atoms pass from site to site in a ring round the cell were left out. Each relaxed hop was traced from end to end, in steps that move no atom by more than about 1 Å, so a short one may have no points but its ends and its top. No frequencies were calculated. Each energy is a single point on 17 k-points, with a search for lower electronic states, extrapolated from a smearing of 0.15 eV. There the program solves a few k-points and interpolates to the rest, and the search's trials take a coarser mesh. The other methods are such single points on r²SCAN's deciding structures, on 17 k-points, scaled to their own volume of Al: PBEsol (360 eV, lengths × 1.0048) and RPBE (360 eV, lengths × 1.0177). Lengths, charges and moments are r²SCAN's. A route is a chain of hops that carries Ni on without end, at least partly along the named direction, and its migration barrier is its highest point over that defect's lowest form. A guest and its vacancy or extra atom travel together, within about half the cell's width, so routes on which they part are left out. Each activation energy counts from the lowest state in its own cell, so where the boundary binds the mover it can have a higher one than the crystal and still carry more. An activation energy adds the cost of forming that defect from the lowest state of Ni in the same cell, with the host's atoms taken from or given to the perfect crystal.", "known_errors": "In random cases without a gap, a second search, twice as hard and on another potential, changed the easiest direction's value by 0.03 eV on average (2% of the mean value), and by over 0.1 eV in 4 of 32, and the other direction's by 0.02 eV on average (1% of the mean value), and by over 0.1 eV in 3 of 32. In tests, mostly of metals' grain boundaries, a new search in a cell of about twice the area changed the easiest direction's value by 0.15 eV on average (8% of the mean value), and by over 0.1 eV in 7 of 12, and the other direction's by 0.13 eV on average (6% of the mean value), and by over 0.1 eV in 3 of 11. One ordered boundary or interface at 0 K isn't a real one, which is more disordered and has many routes.", "lab_check": "This sort missed its lab check, of activation energies in metals. Differences between guests in one metal were off by 0.41 eV, or 148% of their measured size. Differences between metals' self-diffusion were off by 0.50 eV, or 54% of their measured size. Most guests' measurements are of the triple product, which includes segregation, and were compared with the route's top over the guest in the perfect crystal. The median of three of our higher-energy boundaries stood for a polycrystal. Each was taken in its easiest direction, though a real polycrystal needs the harder ones too.", "clean_boundary": {"method": "r²SCAN", "crystal": "fcc", "sigma": 7, "disorientation_deg": 38.21, "energy_J_m2": 0.642, "excess_volume_A": 0.44, "work_of_separation_J_m2": 1.57, "roomiest_hole_radius_A": 2.24, "roomiest_hole_radius_in_the_bulk_A": 2.0, "repeat_in_coincidence_cells": 1, "found_by": "A search of 1,942 trials on interatomic potentials, ranked by the learned PET-MAD, varied the grains' slide, the boundary's number of atoms and its repeat, at the crystal's composition. r²SCAN relaxed the lowest candidates, and this is the lowest of those that ended soundly, or the simplest that ties with it."}, "doubts": ["Some of these results are doubtful; see the notes after them."], "in_the_perfect_crystal": [{"defect": "Ni on a site", "searched": {"PET-MAD": {"starts": 5, "forms": 1}, "r²SCAN": {"forms": 1}}, "forms": [{"form": "A", "Ni": {"neighbours_A": {"Al": [2.74, 2.75, 2.75, 2.75, 2.75, 2.75, 2.75, 2.75, 2.76, 2.76, 2.76, 2.76]}, "next_atom_beyond_those_A": 4.0, "Voronoi_volume_A3": 14.7, "from_the_nearest_Al_site_A": 0.01, "moment_muB": -0.0}, "over_the_lowest_form_eV": {"r²SCAN": 0.0}}], "lowest_form_over_the_lowest_state_of_Ni_here_eV": {"r²SCAN": 0.0, "PBEsol": 0.0, "RPBE": 0.0}}, {"defect": "Ni in place of Al, with one Al vacancy", "searched": {"PET-MAD": {"starts": 20, "forms": 4, "paths": 6}, "r²SCAN": {"forms": 4, "paths": 1}}, "forms": [{"form": "A", "Ni": {"neighbours_A": {"Al": [2.61, 2.66, 2.66, 2.67, 2.68, 2.74, 2.75, 2.75, 2.75, 2.76, 2.78]}, "next_atom_beyond_those_A": 3.9, "Voronoi_volume_A3": 14.9, "from_the_nearest_Al_site_A": 0.16, "moment_muB": -0.0}, "emptiest_Al_site_before_it_was_emptied": {"neighbours_A": {"Al": [2.82, 2.82, 2.82, 2.82, 2.82, 2.82, 2.82, 2.82, 2.82, 2.82, 2.82, 2.82]}, "next_atom_beyond_those_A": 3.99, "Voronoi_volume_A3": 15.9}, "nearest_atom_to_that_site_now_A": 2.67, "Ni_to_that_A": 2.98, "over_the_lowest_form_eV": {"r²SCAN": 0.0}}, {"form": "B", "Ni": {"neighbours_A": {"Al": [2.72, 2.72, 2.73, 2.73, 2.73, 2.75, 2.76, 2.77, 2.77, 2.78, 2.78, 2.81]}, "next_atom_beyond_those_A": 3.97, "Voronoi_volume_A3": 14.8, "from_the_nearest_Al_site_A": 0.05, "moment_muB": 0.0}, "emptiest_Al_site_before_it_was_emptied": {"neighbours_A": {"Al": [2.82, 2.82, 2.82, 2.82, 2.82, 2.82, 2.82, 2.82, 2.82, 2.82, 2.82, 2.82]}, "next_atom_beyond_those_A": 3.99, "Voronoi_volume_A3": 15.9}, "nearest_atom_to_that_site_now_A": 2.78, "Ni_to_that_A": 5.6, "over_the_lowest_form_eV": {"r²SCAN": 0.02}}], "lowest_form_over_the_lowest_state_of_Ni_here_eV": {"r²SCAN": 0.74, "PBEsol": 0.74, "RPBE": 0.63}, "main_hops": [{"hop": 1, "between_forms": ["A", "A"], "atoms_that_move_A": [["Ni", 3.14]], "Ni_at_the_top": {"neighbours_A": {"Al": [2.32, 2.32, 2.5, 2.5, 2.56, 2.56]}, "next_atom_beyond_those_A": 3.52, "Voronoi_volume_A3": 17.4, "moment_muB": 0.0}, "top_over_its_two_ends_eV": {"r²SCAN": [1.01, 1.01]}, "top_over_the_lowest_form_eV": {"r²SCAN": 1.01}}], "lowest_route_in_any_direction": {"hops_in_a_repeat": 4, "repeat_A": 2.83, "highest_hop": 1, "migration_barrier_eV": {"r²SCAN": 1.01, "PBEsol": 0.89, "RPBE": 0.81}}}, {"defect": "Ni as an interstitial, or on a site beside an interstitial Al atom", "searched": {"PET-MAD": {"starts": 39, "forms": 8, "paths": 23}, "r²SCAN": {"forms": 1, "paths": 1}}, "forms": [{"form": "A", "Ni": {"neighbours_A": {"Al": [2.25, 2.25, 2.25, 2.25, 2.26, 2.26]}, "next_atom_beyond_those_A": 3.46, "Voronoi_volume_A3": 11.4, "from_the_nearest_Al_site_A": 1.98, "moment_muB": 0.0}, "over_the_lowest_form_eV": {"r²SCAN": 0.0}}], "lowest_form_over_the_lowest_state_of_Ni_here_eV": {"r²SCAN": 1.17, "PBEsol": 0.83, "RPBE": 0.89}, "main_hops": [{"hop": 1, "between_forms": ["A", "A"], "atoms_that_move_A": [["Ni", 2.81]], "Ni_at_the_top": {"neighbours_A": {"Al": [2.14, 2.14, 2.43, 2.43, 2.43, 2.43]}, "next_atom_beyond_those_A": 3.04, "Voronoi_volume_A3": 12.0, "moment_muB": 0.0}, "top_over_its_two_ends_eV": {"r²SCAN": [1.09, 1.09]}, "top_over_the_lowest_form_eV": {"r²SCAN": 1.09}}], "lowest_route_in_any_direction": {"hops_in_a_repeat": 1, "repeat_A": 2.83, "highest_hop": 1, "migration_barrier_eV": {"r²SCAN": 1.09, "PBEsol": 1.0, "RPBE": 0.93}}}], "at_the_boundary": [{"defect": "Ni on a site", "searched": {"PET-MAD": {"starts": 32, "forms": 16}, "r²SCAN": {"forms": 1}}, "forms": [{"form": "A", "Ni": {"height_A": 0.61, "neighbours_A": {"Al": [2.47, 2.47, 2.5, 2.52, 2.55, 2.6, 2.6, 2.62, 2.89]}, "next_atom_beyond_those_A": 3.45, "Voronoi_volume_A3": 13.8, "from_the_nearest_Al_site_A": 0.15, "moment_muB": -0.0}, "over_the_lowest_form_eV": {"r²SCAN": 0.0}}], "lowest_form_over_the_lowest_state_of_Ni_here_eV": {"r²SCAN": 0.23, "PBEsol": 0.24, "RPBE": 0.19}}, {"defect": "Ni in place of Al, with one Al vacancy", "searched": {"PET-MAD": {"starts": 292, "forms": 372, "paths": 681}, "r²SCAN": {"forms": 21, "paths": 14, "further_tops_looked_at": 17}}, "forms": [{"form": "A", "Ni": {"height_A": 0.61, "neighbours_A": {"Al": [2.46, 2.46, 2.5, 2.51, 2.55, 2.6, 2.6, 2.63, 2.84]}, "next_atom_beyond_those_A": 3.46, "Voronoi_volume_A3": 13.7, "from_the_nearest_Al_site_A": 0.17, "moment_muB": -0.0}, "emptiest_Al_site_before_it_was_emptied": {"height_A": 0.5, "neighbours_A": {"Al": [2.61, 2.67, 2.68, 2.7, 2.72, 2.72, 2.79, 2.8, 2.97, 3.15]}, "next_atom_beyond_those_A": 3.73, "Voronoi_volume_A3": 16.3}, "nearest_atom_to_that_site_now_A": 2.26, "Ni_to_that_A": 6.25, "over_the_lowest_form_eV": {"r²SCAN": 0.0}}, {"form": "B", "Ni": {"height_A": 0.61, "neighbours_A": {"Al": [2.45, 2.46, 2.5, 2.51, 2.56, 2.6, 2.62, 2.63, 2.86]}, "next_atom_beyond_those_A": 3.45, "Voronoi_volume_A3": 13.7, "from_the_nearest_Al_site_A": 0.15, "moment_muB": -0.0}, "emptiest_Al_site_before_it_was_emptied": {"height_A": 0.5, "neighbours_A": {"Al": [2.61, 2.67, 2.68, 2.7, 2.72, 2.72, 2.79, 2.8, 2.97, 3.15]}, "next_atom_beyond_those_A": 3.73, "Voronoi_volume_A3": 16.3}, "nearest_atom_to_that_site_now_A": 2.29, "Ni_to_that_A": 4.96, "over_the_lowest_form_eV": {"r²SCAN": 0.03}}, {"form": "C", "Ni": {"height_A": 0.9, "neighbours_A": {"Al": [2.48, 2.53, 2.54, 2.57, 2.59, 2.59, 2.61, 2.63, 2.66]}, "next_atom_beyond_those_A": 3.66, "Voronoi_volume_A3": 13.8, "from_the_nearest_Al_site_A": 0.42, "moment_muB": -0.0}, "emptiest_Al_site_before_it_was_emptied": {"height_A": 0.5, "neighbours_A": {"Al": [2.61, 2.67, 2.68, 2.7, 2.72, 2.72, 2.79, 2.8, 2.97, 3.15]}, "next_atom_beyond_those_A": 3.73, "Voronoi_volume_A3": 16.3}, "nearest_atom_to_that_site_now_A": 2.35, "Ni_to_that_A": 4.74, "over_the_lowest_form_eV": {"r²SCAN": 0.46}}, {"form": "D", "Ni": {"height_A": 1.54, "neighbours_A": {"Al": [2.51, 2.52, 2.53, 2.53, 2.6, 2.64, 2.69, 2.73, 2.79, 2.87]}, "next_atom_beyond_those_A": 3.69, "Voronoi_volume_A3": 14.2, "from_the_nearest_Al_site_A": 0.38, "moment_muB": -0.0}, "emptiest_Al_site_before_it_was_emptied": {"height_A": 0.5, "neighbours_A": {"Al": [2.61, 2.67, 2.68, 2.7, 2.72, 2.72, 2.79, 2.8, 2.97, 3.15]}, "next_atom_beyond_those_A": 3.73, "Voronoi_volume_A3": 16.3}, "nearest_atom_to_that_site_now_A": 2.16, "Ni_to_that_A": 4.33, "over_the_lowest_form_eV": {"r²SCAN": 0.47}}, {"form": "E", "Ni": {"height_A": 0.38, "neighbours_A": {"Al": [2.33, 2.36, 2.4, 2.44, 2.45, 2.46, 2.46, 2.48]}, "next_atom_beyond_those_A": 3.26, "Voronoi_volume_A3": 12.0, "from_the_nearest_Al_site_A": 2.11, "moment_muB": 0.0}, "emptiest_Al_site_before_it_was_emptied": {"height_A": 0.5, "neighbours_A": {"Al": [2.61, 2.67, 2.68, 2.7, 2.72, 2.72, 2.79, 2.8, 2.97, 3.15]}, "next_atom_beyond_those_A": 3.73, "Voronoi_volume_A3": 16.3}, "nearest_atom_to_that_site_now_A": 2.4, "Ni_to_that_A": 3.09, "host_atoms_well_off_their_sites": 1, "over_the_lowest_form_eV": {"r²SCAN": 0.55}}, {"form": "F", "Ni": {"height_A": 0.21, "neighbours_A": {"Al": [2.39, 2.4, 2.48, 2.5, 2.51, 2.52, 2.56, 2.56]}, "next_atom_beyond_those_A": 3.52, "Voronoi_volume_A3": 13.8, "from_the_nearest_Al_site_A": 1.63, "moment_muB": -0.0}, "emptiest_Al_site_before_it_was_emptied": {"height_A": 0.5, "neighbours_A": {"Al": [2.61, 2.67, 2.68, 2.7, 2.72, 2.72, 2.79, 2.8, 2.97, 3.15]}, "next_atom_beyond_those_A": 3.73, "Voronoi_volume_A3": 16.3}, "nearest_atom_to_that_site_now_A": 2.31, "Ni_to_that_A": 2.88, "host_atoms_well_off_their_sites": 2, "over_the_lowest_form_eV": {"r²SCAN": 0.59}}], "lowest_form_over_the_lowest_state_of_Ni_here_eV": {"r²SCAN": 0.53, "PBEsol": 0.54, "RPBE": 0.46}, "main_hops": [{"hop": 1, "between_forms": ["A", "one that isn't listed"], "atoms_that_move_A": [["Ni", 2.71]], "Ni_at_the_top": {"height_A": 0.22, "neighbours_A": {"Al": [2.34, 2.36, 2.38, 2.44, 2.51, 2.52]}, "next_atom_beyond_those_A": 3.03, "Voronoi_volume_A3": 14.4, "moment_muB": -0.0}, "top_over_the_lowest_form_eV": {"r²SCAN": 0.82}}, {"hop": 2, "between_forms": ["one that isn't listed", "one that isn't listed"], "atoms_that_move_A": [["Ni", 2.2], ["Al", 0.82]], "Ni_at_the_top": {"height_A": 0.59, "neighbours_A": {"Al": [2.32, 2.36, 2.42, 2.52, 2.56, 2.56, 2.63]}, "next_atom_beyond_those_A": 3.12, "Voronoi_volume_A3": 14.1, "moment_muB": -0.0}, "top_over_the_lowest_form_eV": {"r²SCAN": 0.91}}, {"hop": 3, "between_forms": ["E", "C"], "atoms_that_move_A": [["Ni", 2.21], ["Al", 2.0], ["Al", 0.86]], "Ni_at_the_top": {"height_A": 0.36, "neighbours_A": {"Al": [2.39, 2.4, 2.4, 2.47, 2.55, 2.57, 2.58, 2.75]}, "next_atom_beyond_those_A": 3.29, "Voronoi_volume_A3": 13.7, "moment_muB": -0.0}, "top_over_its_two_ends_eV": {"r²SCAN": [0.36, 0.45]}, "top_over_the_lowest_form_eV": {"r²SCAN": 0.91}}], "lowest_route_along_[-111]": {"hops_in_a_repeat": 20, "repeat_A": {"[-111]": 4.61, "[1-45]": 4.32}, "highest_hop": 3, "migration_barrier_eV": {"r²SCAN": 0.91, "PBEsol": 0.85, "RPBE": 0.75}}, "lowest_route_along_[1-45]": {"hops_in_a_repeat": 20, "repeat_A": {"[-111]": 4.61, "[1-45]": 4.32}, "highest_hop": 3, "migration_barrier_eV": {"r²SCAN": 0.91, "PBEsol": 0.87, "RPBE": 0.78}}}, {"defect": "Ni as an interstitial, or on a site beside an interstitial Al atom", "searched": {"PET-MAD": {"starts": 232, "forms": 86, "paths": 838}, "r²SCAN": {"forms": 4, "paths": 3, "further_tops_looked_at": 10}}, "forms": [{"form": "A", "Ni": {"height_A": 0.38, "neighbours_A": {"Al": [2.34, 2.41, 2.41, 2.41, 2.47, 2.5, 2.57, 2.57, 2.63]}, "next_atom_beyond_those_A": 3.36, "Voronoi_volume_A3": 12.0, "from_the_nearest_Al_site_A": 2.01, "moment_muB": 0.0}, "over_the_lowest_form_eV": {"r²SCAN": 0.0}}, {"form": "B", "Ni": {"height_A": 1.99, "neighbours_A": {"Al": [2.33, 2.38, 2.41, 2.51, 2.59, 2.6, 2.65, 2.79, 2.85]}, "next_atom_beyond_those_A": 3.23, "Voronoi_volume_A3": 13.3, "from_the_nearest_Al_site_A": 1.03, "moment_muB": -0.0}, "Al_atom_farthest_off_a_site": {"height_A": 0.33, "neighbours_A": {"Ni": [2.33], "Al": [2.66, 2.73, 2.73, 2.74, 2.77, 2.8, 2.9, 2.92, 2.96]}, "next_atom_beyond_those_A": 3.26, "Voronoi_volume_A3": 15.8, "from_the_nearest_Al_site_A": 1.39}, "Ni_to_that_A": 2.33, "host_atoms_well_off_their_sites": 1, "over_the_lowest_form_eV": {"r²SCAN": 0.58}}, {"form": "C", "Ni": {"height_A": 1.34, "neighbours_A": {"Al": [2.37, 2.38, 2.46, 2.47, 2.5, 2.56, 2.59, 2.79, 2.8]}, "next_atom_beyond_those_A": 3.6, "Voronoi_volume_A3": 13.2, "from_the_nearest_Al_site_A": 0.87, "moment_muB": -0.0}, "Al_atom_farthest_off_a_site": {"height_A": 0.32, "neighbours_A": {"Ni": [2.37], "Al": [2.58, 2.59, 2.59, 2.62, 2.65, 2.73, 2.78, 2.96]}, "next_atom_beyond_those_A": 3.12, "Voronoi_volume_A3": 14.7, "from_the_nearest_Al_site_A": 1.65}, "Ni_to_that_A": 2.37, "host_atoms_well_off_their_sites": 1, "over_the_lowest_form_eV": {"r²SCAN": 1.14}}], "lowest_form_over_the_lowest_state_of_Ni_here_eV": {"r²SCAN": 0.0, "PBEsol": 0.0, "RPBE": 0.0}, "main_hops": [{"hop": 1, "between_forms": ["one that isn't listed", "C"], "atoms_that_move_A": [["Al", 1.18], ["Ni", 1.03]], "Ni_at_the_top": {"height_A": 1.36, "neighbours_A": {"Al": [2.39, 2.44, 2.44, 2.46, 2.47, 2.52, 2.65, 2.92]}, "next_atom_beyond_those_A": 3.05, "Voronoi_volume_A3": 13.7, "moment_muB": -0.0}, "top_over_the_lowest_form_eV": {"r²SCAN": 1.23}}, {"hop": 2, "between_forms": ["C", "B"], "atoms_that_move_A": [["Ni", 2.33], ["Al", 1.7], ["Al", 1.58]], "Ni_at_the_top": {"height_A": 1.63, "neighbours_A": {"Al": [2.26, 2.28, 2.34, 2.4, 2.49, 2.53, 2.66, 2.85, 2.93]}, "next_atom_beyond_those_A": 3.7, "Voronoi_volume_A3": 12.5, "moment_muB": 0.0}, "top_over_its_two_ends_eV": {"r²SCAN": [0.16, 0.73]}, "top_over_the_lowest_form_eV": {"r²SCAN": 1.31}}], "lowest_route_along_[-111]": {"hops_in_a_repeat": 3, "repeat_A": {"[-111]": 2.31, "[1-45]": 4.31}, "highest_hop": 2, "migration_barrier_eV": {"r²SCAN": 1.31, "PBEsol": 1.16, "RPBE": 1.06}}, "lowest_route_along_[1-45]": {"hops_in_a_repeat": 3, "repeat_A": {"[-111]": 2.31, "[1-45]": 4.31}, "highest_hop": 2, "migration_barrier_eV": {"r²SCAN": 1.31, "PBEsol": 1.16, "RPBE": 1.06}}}], "result": {"in the perfect crystal": {"carried_in_r²SCAN_by": "Ni in place of Al, with one Al vacancy", "activation_energy_eV": {"r²SCAN": 1.75, "PBEsol": 1.63, "RPBE": 1.44}}, "along [-111]": {"carried_in_r²SCAN_by": "Ni as an interstitial, or on a site beside an interstitial Al atom", "activation_energy_eV": {"r²SCAN": 1.31, "PBEsol": 1.16, "RPBE": 1.06}}, "along [1-45]": {"carried_in_r²SCAN_by": "Ni as an interstitial, or on a site beside an interstitial Al atom", "activation_energy_eV": {"r²SCAN": 1.31, "PBEsol": 1.16, "RPBE": 1.06}}, "segregation_energy_eV_negative_if_bound": {"r²SCAN": -0.85, "PBEsol": -0.85, "RPBE": -0.72}, "easiest_top_over_the_lowest_state_in_the_perfect_crystal_eV": {"r²SCAN": 0.45, "PBEsol": 0.31, "RPBE": 0.34}, "easiest_direction_less_the_perfect_crystal_eV": {"r²SCAN": -0.44, "PBEsol": -0.47, "RPBE": -0.39}, "agreement": "The methods agree on the sign. In r²SCAN, PBEsol and RPBE the activation energy is lower along the boundary. They span 0.08 eV, or 17% of the largest.", "with_the_segregation_energy_counted": {"about": "That difference plus the segregation energy is the change in the activation energy of the flux of Ni, while it's dilute and in equilibrium with the perfect crystal. A strongly bound one soon fills its sites, and then gains less.", "easiest_direction_less_the_perfect_crystal_eV": {"r²SCAN": -1.3, "PBEsol": -1.32, "RPBE": -1.1}, "agreement": "The methods agree on the sign. In r²SCAN, PBEsol and RPBE that flux has a lower activation energy along the boundary. They span 0.22 eV, or 17% of the largest."}, "second_code": "On the same structures and the relaxations' k-points, r²SCAN gives the easiest route a migration barrier of 1.29 eV in our DFT code and 1.28 eV in VASP, 1% apart.", "log10_rates": {"about": "The common logarithm of (kT/h) exp(−E/kT), per second, with that activation energy as E. The prefactor is assumed, and entropies and correlation are left out, so it may be off by a few powers of ten.", "at_100_C": {"easiest direction": {"r²SCAN": -4.8, "PBEsol": -2.8, "RPBE": -1.4, "spread": 3.4}, "perfect crystal": {"r²SCAN": -10.7, "PBEsol": -9.1, "RPBE": -6.6, "spread": 4.1}}, "at_400_C": {"easiest direction": {"r²SCAN": 3.3, "PBEsol": 4.5, "RPBE": 5.2, "spread": 1.9}, "perfect crystal": {"r²SCAN": 0.0, "PBEsol": 0.9, "RPBE": 2.4, "spread": 2.4}}}}, "structures": {"of": "Ni as an interstitial, or on a site beside an interstitial Al atom, at the boundary, relaxed in r²SCAN", "cell_A": [[9.2253, -4.3147, 0.0], [9.2253, 8.6294, 0.0], [0.0, 0.0, 28.6391]], "boundary_at_z_A": 14.32, "symbols": "Al Al Al Al Al Al Al Al Al Al Al Al Al Al Al Al Al Al Al Al Al Al Al Al Al Al Al Al Al Al Al Al Al Al Al Al Al Al Al Al Al Al Al Al Al Al Al Al Al Al Al Al Al Al Al Al Al Al Al Al Al Al Al Al Al Al Al Al Al Al Al Al Al Al Al Al Al Al Al Al Al Al Al Al Al Al Al Al Al Al Al Al Al Al Al Al Al Al Al Al Al Al Al Al Al Al Al Al Al Al Al Al Al Al Al Al Al Al Al Al Al Al Al Al Al Al Al Al Al Al Al Al Al Al Al Al Al Al Al Al Al Al Al Al Al Al Al Al Al Al Al Al Al Al Al Al Al Al Al Al Al Al Al Al Al Al Al Al Al Al Al Al Al Al Al Al Al Al Al Al Al Al Al Al Al Al Al Al Al Al Al Al Al Al Al Al Al Al Al Al Al Al Al Al Al Al Al Al Ni", "lowest_form_A": [[0.85, 4.32, 0.5], [0.96, 1.6, 0.66], [-1.57, 3.04, 1.02], [3.22, 4.66, 1.96], [1.38, 3.29, 26.8], [1.42, 6.31, 27.45], [3.55, 4.68, 27.94], [7.77, 4.32, 0.5], [7.88, 1.6, 0.66], [5.35, 3.04, 1.02], [10.14, 4.66, 1.96], [8.3, 3.29, 26.8], [8.34, 6.31, 27.45], [10.47, 4.68, 27.94], [5.47, 8.63, 0.5], [5.58, 5.92, 0.66], [3.04, 7.36, 1.02], [7.83, 8.97, 1.96], [6.0, 7.6, 26.8], [6.04, 10.63, 27.45], [8.16, 8.99, 27.94], [12.38, 8.63, 0.5], [12.5, 5.92, 0.66], [9.96, 7.36, 1.02], [14.75, 8.97, 1.96], [12.91, 7.6, 26.8], [12.96, 10.63, 27.45], [15.08, 8.99, 27.94], [0.89, 6.22, 2.42], [0.87, 3.35, 2.98], [-1.4, 4.91, 3.42], [3.19, 6.49, 3.99], [3.19, 3.72, 4.57], [0.88, 5.24, 5.07], [0.88, 2.46, 5.62], [-1.42, 4.02, 6.14], [3.17, 5.56, 6.68], [0.86, 7.1, 7.22], [0.86, 4.32, 7.75], [0.87, 1.54, 8.29], [-1.43, 3.08, 8.83], [3.15, 4.63, 9.36], [0.83, 6.19, 9.86], [0.87, 3.4, 10.45], [-1.47, 4.92, 10.94], [3.08, 6.5, 11.44], [3.13, 3.79, 12.22], [0.84, 5.35, 12.48], [0.83, 2.34, 13.13], [-1.31, 3.94, 13.63], [1.51, 4.32, 14.81], [1.38, 7.0, 15.03], [-0.89, 3.97, 16.27], [1.42, 2.41, 16.74], [1.43, 5.26, 17.32], [3.73, 3.72, 17.73], [-0.87, 2.12, 18.32], [-0.88, 4.9, 18.9], [1.43, 3.37, 19.41], [1.43, 6.16, 19.97], [3.73, 4.6, 20.47], [-0.87, 3.06, 21.02], [1.42, 1.53, 21.56], [1.42, 4.3, 22.1], [1.42, 7.08, 22.64], [3.71, 5.53, 23.17], [-0.89, 4.0, 23.72], [1.4, 2.42, 24.22], [1.38, 5.23, 24.79], [3.72, 3.71, 25.28], [-0.91, 2.15, 25.83], [-0.9, 4.86, 26.58], [7.81, 6.22, 2.42], [7.79, 3.35, 2.98], [5.52, 4.91, 3.42], [10.11, 6.49, 4.0], [10.11, 3.72, 4.57], [7.8, 5.25, 5.08], [7.79, 2.46, 5.62], [5.49, 4.02, 6.14], [10.09, 5.56, 6.7], [7.79, 7.1, 7.22], [7.78, 4.33, 7.76], [7.78, 1.54, 8.28], [5.49, 3.08, 8.81], [10.07, 4.63, 9.4], [7.77, 6.2, 9.89], [7.79, 3.41, 10.46], [5.42, 4.9, 10.88], [10.06, 6.49, 11.53], [10.01, 3.8, 12.31], [7.7, 5.37, 12.51], [7.72, 2.3, 13.12], [5.56, 3.88, 13.56], [8.43, 4.3, 14.82], [8.45, 7.05, 15.15], [10.82, 5.57, 15.41], [6.04, 3.94, 16.27], [8.35, 2.42, 16.76], [8.39, 5.24, 17.37], [10.66, 3.7, 17.78], [6.05, 2.12, 18.35], [6.06, 4.89, 18.92], [8.36, 3.36, 19.44], [8.36, 6.16, 19.99], [10.66, 4.6, 20.5], [6.04, 3.06, 21.04], [8.34, 1.52, 21.56], [8.34, 4.29, 22.11], [8.34, 7.08, 22.64], [10.63, 5.54, 23.18], [6.03, 4.0, 23.72], [8.32, 2.42, 24.22], [8.3, 5.23, 24.79], [10.64, 3.71, 25.28], [6.01, 2.14, 25.84], [6.02, 4.86, 26.58], [5.5, 10.53, 2.42], [5.49, 7.66, 2.98], [3.22, 9.22, 3.42], [7.81, 10.8, 4.0], [7.8, 8.03, 4.57], [5.49, 9.56, 5.07], [5.49, 6.78, 5.61], [3.18, 8.34, 6.14], [7.79, 9.88, 6.68], [5.48, 11.41, 7.22], [5.48, 8.65, 7.74], [5.47, 5.86, 8.27], [3.16, 7.41, 8.81], [7.78, 8.94, 9.37], [5.48, 10.51, 9.89], [5.48, 7.73, 10.37], [3.13, 9.24, 10.94], [7.78, 10.81, 11.5], [7.8, 8.12, 12.21], [5.49, 9.61, 12.5], [5.29, 6.71, 12.87], [3.27, 8.3, 13.62], [6.1, 8.41, 14.78], [5.95, 11.23, 14.96], [8.48, 9.87, 15.37], [3.73, 8.3, 16.29], [6.07, 6.74, 16.9], [6.08, 9.55, 17.27], [8.37, 8.02, 17.81], [3.74, 6.44, 18.33], [3.75, 9.22, 18.91], [6.05, 7.7, 19.47], [6.05, 10.48, 19.94], [8.35, 8.93, 20.5], [3.74, 7.38, 21.04], [6.03, 5.83, 21.57], [6.04, 8.62, 22.11], [6.03, 11.39, 22.63], [8.32, 9.85, 23.17], [3.72, 8.31, 23.72], [6.02, 6.74, 24.22], [6.0, 9.55, 24.79], [8.34, 8.03, 25.28], [3.7, 6.46, 25.83], [3.71, 9.17, 26.58], [12.42, 10.53, 2.42], [12.4, 7.66, 2.99], [10.13, 9.22, 3.42], [14.72, 10.8, 3.99], [14.72, 8.03, 4.57], [12.41, 9.56, 5.08], [12.41, 6.78, 5.62], [10.11, 8.33, 6.15], [14.7, 9.87, 6.68], [12.4, 11.41, 7.22], [12.4, 8.64, 7.76], [12.39, 5.86, 8.3], [10.1, 7.4, 8.84], [14.69, 8.93, 9.36], [12.4, 10.52, 9.88], [12.41, 7.71, 10.46], [10.09, 9.24, 10.94], [14.7, 10.78, 11.45], [14.69, 8.07, 12.25], [12.42, 9.67, 12.48], [12.36, 6.64, 13.1], [10.27, 8.3, 13.62], [13.03, 8.6, 14.8], [12.87, 11.3, 15.0], [15.42, 9.89, 15.37], [10.7, 8.3, 16.3], [12.98, 6.72, 16.76], [13.0, 9.59, 17.31], [15.27, 8.02, 17.75], [10.68, 6.44, 18.35], [10.67, 9.23, 18.91], [12.97, 7.69, 19.41], [12.97, 10.48, 19.96], [15.26, 8.92, 20.48], [10.66, 7.38, 21.03], [12.96, 5.84, 21.56], [12.96, 8.62, 22.1], [12.95, 11.39, 22.63], [15.24, 9.85, 23.17], [10.64, 8.31, 23.72], [12.94, 6.74, 24.22], [12.92, 9.55, 24.78], [15.26, 8.02, 25.28], [10.62, 6.46, 25.84], [10.63, 9.17, 26.58], [3.95, 5.62, 15.37], [6.43, 5.81, 14.7]], "top_of_the_easiest_route_A": [[0.85, 4.32, 0.5], [0.96, 1.6, 0.66], [-1.57, 3.04, 1.02], [3.22, 4.66, 1.96], [1.38, 3.29, 26.8], [1.42, 6.31, 27.45], [3.55, 4.68, 27.94], [7.77, 4.32, 0.5], [7.88, 1.6, 0.66], [5.35, 3.04, 1.02], [10.14, 4.66, 1.96], [8.3, 3.29, 26.8], [8.34, 6.31, 27.45], [10.47, 4.68, 27.94], [5.47, 8.63, 0.5], [5.58, 5.92, 0.66], [3.04, 7.36, 1.02], [7.83, 8.97, 1.96], [6.0, 7.6, 26.8], [6.04, 10.63, 27.45], [8.16, 8.99, 27.94], [12.38, 8.63, 0.5], [12.5, 5.92, 0.66], [9.96, 7.36, 1.02], [14.75, 8.97, 1.96], [12.91, 7.6, 26.8], [12.96, 10.63, 27.45], [15.08, 8.99, 27.94], [0.89, 6.21, 2.42], [0.87, 3.33, 2.97], [-1.4, 4.89, 3.41], [3.19, 6.47, 3.99], [3.18, 3.69, 4.56], [0.87, 5.21, 5.06], [0.86, 2.42, 5.61], [-1.44, 3.98, 6.14], [3.16, 5.51, 6.67], [0.85, 7.05, 7.2], [0.84, 4.27, 7.74], [0.84, 1.49, 8.27], [-1.46, 3.03, 8.82], [3.13, 4.57, 9.35], [0.82, 6.13, 9.87], [0.84, 3.33, 10.43], [-1.51, 4.82, 10.96], [3.1, 6.41, 11.47], [3.14, 3.73, 12.2], [0.81, 5.23, 12.47], [0.72, 2.36, 13.1], [-1.67, 3.82, 13.79], [1.23, 4.31, 14.87], [1.37, 7.02, 15.02], [3.84, 5.6, 15.38], [-1.06, 4.03, 16.4], [1.42, 2.45, 16.81], [1.46, 5.31, 17.34], [3.73, 3.74, 17.75], [-0.82, 2.16, 18.42], [-0.82, 4.99, 18.98], [1.46, 3.42, 19.45], [1.47, 6.22, 19.97], [3.74, 4.66, 20.49], [-0.86, 3.11, 21.07], [1.43, 1.56, 21.58], [1.43, 4.34, 22.12], [1.43, 7.12, 22.64], [3.72, 5.57, 23.17], [-0.89, 4.03, 23.74], [1.41, 2.45, 24.22], [1.39, 5.26, 24.79], [3.73, 3.73, 25.29], [-0.91, 2.15, 25.84], [-0.9, 4.86, 26.59], [7.81, 6.21, 2.41], [7.79, 3.33, 2.98], [5.52, 4.89, 3.41], [10.1, 6.47, 3.99], [10.1, 3.69, 4.56], [7.79, 5.21, 5.06], [7.78, 2.42, 5.61], [5.48, 3.97, 6.12], [10.07, 5.52, 6.67], [7.77, 7.05, 7.2], [7.77, 4.26, 7.74], [7.76, 1.48, 8.29], [5.46, 3.02, 8.8], [10.05, 4.57, 9.35], [7.76, 6.12, 9.85], [7.77, 3.33, 10.42], [5.43, 4.83, 10.9], [10.03, 6.42, 11.47], [10.05, 3.69, 12.24], [7.75, 5.24, 12.46], [7.75, 2.26, 13.06], [5.6, 3.91, 13.64], [8.39, 4.26, 14.8], [8.43, 6.96, 15.07], [10.88, 5.6, 15.38], [6.04, 4.11, 16.32], [8.38, 2.48, 16.82], [8.4, 5.29, 17.33], [10.7, 3.77, 17.75], [6.08, 2.24, 18.39], [6.05, 4.97, 18.94], [8.38, 3.44, 19.46], [8.37, 6.21, 19.96], [10.68, 4.66, 20.48], [6.05, 3.13, 21.06], [8.36, 1.58, 21.6], [8.35, 4.34, 22.11], [8.34, 7.11, 22.65], [10.63, 5.57, 23.18], [6.03, 4.04, 23.74], [8.33, 2.45, 24.23], [8.31, 5.25, 24.8], [10.65, 3.73, 25.29], [6.01, 2.16, 25.86], [6.02, 4.86, 26.59], [5.5, 10.52, 2.41], [5.48, 7.64, 2.97], [3.21, 9.2, 3.41], [7.8, 10.78, 3.99], [7.79, 8.0, 4.56], [5.48, 9.53, 5.05], [5.48, 6.74, 5.6], [3.17, 8.29, 6.12], [7.77, 9.83, 6.67], [5.47, 11.37, 7.19], [5.46, 8.58, 7.71], [5.45, 5.78, 8.25], [3.14, 7.33, 8.79], [7.74, 8.88, 9.36], [5.44, 10.44, 9.81], [5.45, 7.58, 10.34], [3.1, 9.15, 10.89], [7.71, 10.72, 11.51], [7.77, 7.96, 12.19], [5.45, 9.39, 12.3], [5.35, 6.55, 13.02], [3.29, 8.23, 13.59], [6.26, 8.4, 14.69], [5.31, 10.78, 14.46], [8.52, 9.94, 15.37], [3.84, 8.38, 16.23], [6.08, 6.79, 16.8], [6.16, 9.8, 17.12], [8.35, 8.08, 17.77], [3.76, 6.51, 18.31], [3.8, 9.28, 18.88], [6.07, 7.76, 19.4], [6.06, 10.46, 20.02], [8.36, 8.95, 20.51], [3.75, 7.42, 21.03], [6.04, 5.89, 21.56], [6.04, 8.63, 22.13], [6.04, 11.42, 22.66], [8.33, 9.88, 23.19], [3.73, 8.34, 23.73], [6.02, 6.76, 24.22], [6.0, 9.56, 24.8], [8.34, 8.04, 25.29], [3.7, 6.47, 25.84], [3.71, 9.18, 26.59], [12.42, 10.52, 2.41], [12.4, 7.64, 2.97], [10.13, 9.2, 3.41], [14.72, 10.78, 3.99], [14.71, 8.0, 4.56], [12.4, 9.53, 5.06], [12.39, 6.74, 5.6], [10.09, 8.29, 6.13], [14.69, 9.83, 6.66], [12.38, 11.37, 7.2], [12.38, 8.59, 7.73], [12.37, 5.8, 8.26], [10.06, 7.35, 8.8], [14.67, 8.89, 9.33], [12.36, 10.46, 9.83], [12.34, 7.65, 10.38], [10.02, 9.19, 10.92], [14.68, 10.72, 11.48], [14.58, 7.95, 12.03], [12.34, 9.64, 12.4], [12.26, 6.59, 13.0], [10.22, 8.29, 13.58], [12.92, 8.67, 14.72], [12.71, 11.4, 14.92], [15.44, 10.29, 15.24], [10.67, 8.35, 16.27], [12.98, 6.82, 16.82], [13.12, 9.61, 17.24], [15.33, 8.07, 18.19], [10.67, 6.5, 18.35], [10.7, 9.26, 18.91], [12.95, 7.74, 19.5], [12.98, 10.52, 19.95], [15.27, 9.01, 20.63], [10.65, 7.42, 21.05], [12.96, 5.87, 21.58], [12.95, 8.65, 22.13], [12.95, 11.43, 22.64], [15.24, 9.9, 23.23], [10.64, 8.34, 23.74], [12.94, 6.76, 24.22], [12.91, 9.57, 24.8], [15.26, 8.04, 25.3], [10.62, 6.47, 25.84], [10.63, 9.18, 26.59], [5.69, -0.5, 15.95]]}, "notes_on_the_results": {"doubts": ["For Ni in place of Al, with one Al vacancy, at the boundary: the host can rebuild around it into a structure that is 0.12 eV lower in r²SCAN, at the relaxations' settings. That was set aside, so its forms here are only metastable, and a route through rebuilt ones might have a lower top."]}, "run_times": ["search for forms and paths on the learned potential PET-MAD, 22 runs (107 to 209 atoms): 2 to 1,907 s each on 8 vCPUs (AMD EPYC, Intel Xeon).", "search for forms and paths on the learned potential PET-MAD, 2 runs (207 to 209 atoms): 8,993 to 17,314 s each on 16 vCPUs (AMD EPYC, Intel Xeon).", "r²SCAN relaxations of forms, paths and saddles in our DFT code, 47 runs (107 to 209 atoms): 96 to 1,986 s each on 8 vCPUs (AMD EPYC, AMD EPYC 9755, Intel Xeon).", "r²SCAN single point, with a search for lower electronic states, in our DFT code, 2 runs (208 to 209 atoms): 671 to 765 s each on 32 vCPUs (Intel Xeon).", "PBEsol stresses of the perfect crystal, for its lattice, in our DFT code (1 atoms): 4 s on 16 vCPUs (AMD EPYC).", "PBEsol single point, with a search for lower electronic states, in our DFT code, 9 runs (107 to 209 atoms): 13 to 30 s each on one H100.", "RPBE stresses of the perfect crystal, for its lattice, in our DFT code (1 atoms): 4 s on 16 vCPUs (AMD EPYC).", "RPBE single point, with a search for lower electronic states, in our DFT code, 11 runs (107 to 209 atoms): 14 to 34 s each on one H100.", "r²SCAN relaxations of forms, paths and saddles in our DFT code, in which at least one calculation stopped for want of memory, 24 runs: 343 to 1,897 s each on 8 vCPUs (AMD EPYC, Intel Xeon).", "r²SCAN relaxations of forms, paths and saddles in our DFT code, 24 runs (207 to 209 atoms): 290 to 2,753 s each on 16 vCPUs (AMD EPYC, AMD EPYC 9755, Intel Xeon, Intel Xeon 6975P-C).", "r²SCAN single point, with a search for lower electronic states, in our DFT code, 15 runs (108 to 209 atoms): 22 to 37 s each on one H100.", "r²SCAN single point, with a search for lower electronic states, in our DFT code, 6 runs (107 to 208 atoms): 16 to 23 s each on one H200.", "PBEsol single point, with a search for lower electronic states, in our DFT code, 6 runs (107 to 208 atoms): 12 to 16 s each on one H200.", "RPBE single point, with a search for lower electronic states, in our DFT code, 4 runs (107 to 109 atoms): 12 to 20 s each on one H200.", "r²SCAN single point, with a search for lower electronic states, in our DFT code (108 atoms): 136 s on 8 vCPUs (AMD EPYC).", "PBEsol single point, with a search for lower electronic states, in our DFT code (108 atoms): 45 s on 8 vCPUs (AMD EPYC).", "RPBE single point, with a search for lower electronic states, in our DFT code (108 atoms): 45 s on 8 vCPUs (AMD EPYC)."]}